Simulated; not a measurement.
{"formula": "Mg3Bi2", "space_group": "P-3m1", "property": "the bulk modulus, at the volume where the RPA's energy is least", "method": {"name": "the RPA on the bulk modulus, starting from the crystal as relaxed in r²SCAN+rVV10", "program": "our DFT code", "by_quantity": ["bulk modulus: RPA"], "in_general": "Exact exchange plus correlation in the random-phase approximation (RPA), on r²SCAN's orbitals (usually PBEsol's with Na), at five volumes, without vibrations. The ground state's method gives the curve's shape. Against measurements listed by Goldzak et al. (2022) and Levämäki et al. (2014), it missed on average by 2% for seven simple insulators, 4% for ten nonmagnetic transition metals and 7% for five soft metals. r²SCAN missed by 3, 8 and 6%. VASP gives the exchange and correlation energies, or our DFT code for a soft metal, and the other repeats them only in a separate check. Our own scripts choose the cells, combine and extrapolate the runs, and fit the curve.", "caveats": ["The error is judged from the energies' scatter and their changes with the settings, and from the error of the volume, on which a modulus depends steeply. It leaves out the RPA's own error."]}, "notes": ["The error is judged from the energies' scatter and their changes with the settings, and from the error of the volume, on which a modulus depends steeply. It leaves out the RPA's own error. The calculations went as far as 75 k-points, with reduced cutoffs on the finest mesh."], "structure": {"cell": {"a": 4.647, "c": 7.373}, "sites": [["Mg", "1a", 0, 0, 0], ["Mg", "2d", "1/3", "2/3", 0.3711], ["Bi", "2d", "1/3", "2/3", 0.7773]], "relaxed_in": "r²SCAN+rVV10", "starting_structure": "a calculated one from the Materials Project"}, "values": {"bulk_modulus_by_the_RPA_in_GPa": 44}, "notes_on_the_results": {"notes": ["Our DFT code calculated the energy by the RPA, with exact exchange, on r²SCAN's orbitals, at 22.58, 24.95, 27.58, 30.48 and 33.68 Å³ per atom. The cell's shape changes as it does under a slight pressure in r²SCAN+rVV10. At each volume, r²SCAN+rVV10 relaxed the atoms.", "Bulk modulus by the RPA: 44 ± 3 GPa, at zero pressure and without vibrations. That is at 27.19 Å³ per atom, where its energy is least.", "From the same cells r²SCAN+rVV10 gives 42 GPa, at its own 27.58 Å³ per atom, and 45 at the RPA's volume. The two methods' own moduli differ by no more than the error, so this doesn't settle which is the larger.", "At those volumes the RPA's energy lies 149, 29, 0, 44 and 145 meV per atom above the lowest of them, and r²SCAN+rVV10's figures are 170, 39, 0, 34 and 124.", "r²SCAN+rVV10's curve is scaled and tilted to fit the RPA's energies, which scatter about it by 0.3 meV per atom. The symmetry is kept, so nothing here tests whether the crystal is stable."], "on_the_method": {"uncertainty_of_the_calculation": {"bulk modulus": "2.0 GPa"}}}, "run_times": {"this_calculation": ["Our DFT code, r²SCAN+rVV10 relaxation in a fixed cell, 5 runs (5 atoms, 320 k-points): from 5 s (1 step) to 9 s (3 steps) on 4 vCPUs (AMD EPYC), summing to 36 s.", "Our DFT code, r²SCAN+rVV10 relaxation in a fixed cell, 2 runs (5 atoms, 320 k-points): 4 s (3 steps) and 8 s (4 steps) on 16 vCPUs.", "Our DFT code, RPA@r²SCAN total energy at reduced cutoffs with its ground state, 3 runs (5 atoms, 32 k-points, 200 eV response cutoff): from 6.4 min (283 empty bands) to 9.9 min (313 empty bands) on 16 vCPUs, summing to 24 min.", "Our DFT code, RPA@r²SCAN total energy at reduced cutoffs with its ground state, 7 runs (5 atoms, 200 eV response cutoff): from 6.5 min (32 k-points, 382 empty bands) to 37 min (75 k-points, 313 empty bands) on 32 vCPUs, summing to 2.3 h.", "Our DFT code, r²SCAN single point, 4 runs (5 atoms, 800 eV cutoff): from 15 s (1,568 k-points) to 23 s (1,800 k-points) on 4 vCPUs (AMD EPYC), summing to 73 s.", "Our DFT code, r²SCAN single point (5 atoms, 2,304 k-points, 800 eV cutoff): 16 s on 16 vCPUs (Intel Xeon).", "Our DFT code, RPA@r²SCAN total energy with its ground state, 5 runs (5 atoms, 32 k-points, 400 eV response cutoff): from 9.5 min (801 empty bands) to 22 min (725 empty bands) on 32 vCPUs, summing to 80 min.", "Together these used 121 vCPU-hours."]}}